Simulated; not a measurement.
{"formula": "BaGeSe3", "space_group": "Cmce", "property": "phonon spectrum", "method": {"name": "harmonic phonons by finite displacements in r²SCAN+rVV10", "program": "The DFT code for the forces and phonopy 4.13 for the interpolation, with our own scripts for the force constants and sums", "known_error": "In our tests of r²SCAN on insulators without moments, the highest optical frequency at Γ, without any longitudinal shift, was typically 1.3% from the measured one (91 crystals) and the entropy at 298 K 1.2% (62), with nine in ten within about 6 and 4%, but one soft polar mode was 30% too low."}, "notes": ["The force constants are from frozen waves at 6 distinct wavevectors, on a superlattice that is at least 12 Å across.", "The LO–TO splitting is from Born charges and ε∞ found by perturbation theory with r²SCAN.", "The optical frequencies at Γ are without the shift of the longitudinal modes.", "The sums over the modes are given whether or not the crystal survives to each temperature, and leave out anharmonicity and thermal expansion.", "An instability between the calculated wavevectors could be missed, as could a weak one to a uniform strain.", "The Debye temperature is that of a Debye spectrum with the same mean frequency, and can lie far from the usual one, which rests on the sound waves.", "The dispersion's lines are in the reciprocal axes of the conventional cell, and run from Γ up to the wave that doubles the primitive cell. A point with * is interpolated, which is least sure for the lowest branches, and can make a real mode imaginary. At ζ = 0 the longitudinal modes have their shift for that direction.", "Wavevectors q are in the reciprocal axes of the conventional cell.", "The remaining notes are on the crystal's structure and ground state.", "The gap in r²SCAN+rVV10 is typically 20 to 30% too narrow, by our tests."], "values": {"has_imaginary_modes": false, "highest_frequency_cm-1": 326, "optical_frequencies_at_gamma_cm-1": [35, 42, 44, 45, 50, 51, 52, 55, 60, 61, 62, 65, 68, 70, 72, 75, 77, 77, 77, 78, 79, 79, 87, 94, 96, 105, 105, 107, 112, 113, 117, 117, 117, 123, 124, 129, 130, 134, 136, 146, 153, 200, 201, 213, 214, 216, 216, 238, 249, 281, 281, 282, 282, 303, 310, 311, 314], "highest_longitudinal_frequency_at_gamma_cm-1": 326, "frequencies_at_zone_boundary_cm-1": {"q = (1, 0, 0)": [28, 31, 35, 38, 38, 39, 44, 44, 48, 48, 55, 57, 57, 64, 64, 69, 71, 72, 75, 79, 79, 81, 81, 84, 86, 88, 99, 106, 106, 106, 107, 111, 114, 117, 117, 118, 119, 126, 126, 128, 130, 138, 146, 148, 200, 202, 213, 213, 216, 217, 235, 255, 279, 282, 284, 285, 307, 308, 308, 325], "q = (1/2, 1/2, 0)": [28, 28, 38, 38, 43, 43, 49, 49, 53, 53, 57, 57, 63, 63, 64, 64, 70, 70, 73, 73, 76, 76, 81, 81, 86, 86, 98, 98, 109, 109, 110, 110, 112, 112, 118, 118, 124, 124, 127, 127, 138, 138, 144, 144, 201, 201, 214, 214, 217, 217, 243, 243, 281, 281, 283, 283, 307, 307, 318, 318], "q = (0, 0, 1/2)": [30, 30, 37, 37, 47, 47, 49, 49, 49, 49, 58, 58, 62, 62, 66, 66, 74, 74, 75, 75, 77, 77, 86, 86, 90, 90, 94, 94, 103, 103, 105, 105, 118, 118, 119, 119, 124, 124, 128, 128, 141, 141, 155, 155, 202, 202, 214, 214, 216, 216, 248, 248, 284, 284, 287, 287, 308, 308, 311, 311], "q = (1/2, 1/2, 1/2)": [39, 39, 45, 45, 46, 46, 51, 51, 54, 54, 59, 59, 64, 64, 67, 67, 67, 67, 72, 72, 72, 72, 86, 86, 86, 86, 100, 100, 101, 101, 110, 110, 117, 117, 122, 122, 123, 123, 126, 126, 142, 142, 148, 148, 203, 203, 214, 214, 216, 216, 243, 243, 284, 284, 286, 286, 310, 310, 311, 311], "q = (1, 0, 1/2)": [40, 40, 47, 47, 47, 47, 51, 51, 53, 53, 56, 56, 59, 59, 62, 62, 66, 66, 72, 72, 77, 77, 78, 78, 99, 99, 101, 101, 106, 106, 106, 106, 119, 119, 120, 120, 122, 122, 125, 125, 140, 140, 149, 149, 203, 203, 214, 214, 216, 216, 244, 244, 283, 283, 288, 288, 310, 310, 312, 312]}, "dispersion_cm-1": {"(ζ, 0, 0)": {"ζ = 0": [0, 0, 0, 35, 42, 44, 45, 50, 51, 52, 55, 60, 61, 62, 68, 69, 70, 72, 75, 77, 77, 77, 78, 79, 87, 94, 95, 96, 105, 105, 109, 112, 113, 117, 117, 117, 123, 124, 129, 130, 134, 136, 146, 153, 200, 201, 213, 214, 216, 216, 238, 249, 281, 281, 281, 283, 303, 311, 314, 326], "ζ = 1/2*": [18, 19, 38, 42, 43, 45, 47, 49, 54, 56, 56, 59, 60, 61, 62, 68, 68, 70, 72, 74, 75, 80, 81, 82, 85, 91, 100, 100, 106, 109, 110, 111, 111, 111, 117, 117, 122, 124, 126, 127, 138, 138, 142, 147, 201, 202, 213, 214, 216, 217, 242, 246, 280, 282, 282, 283, 305, 310, 312, 325], "ζ = 1": [28, 31, 35, 38, 38, 39, 44, 44, 48, 48, 55, 57, 57, 64, 64, 69, 71, 72, 75, 79, 79, 81, 81, 84, 86, 88, 99, 106, 106, 106, 107, 111, 114, 117, 117, 118, 119, 126, 126, 128, 130, 138, 146, 148, 200, 202, 213, 213, 216, 217, 235, 255, 279, 282, 284, 285, 307, 308, 308, 325]}, "(0, ζ, 0)": {"ζ = 0": [0, 0, 0, 35, 42, 44, 45, 49, 51, 52, 55, 60, 61, 62, 65, 70, 72, 75, 77, 77, 77, 77, 78, 79, 79, 87, 94, 96, 105, 105, 107, 112, 113, 117, 117, 122, 124, 129, 130, 134, 136, 138, 146, 153, 200, 201, 213, 214, 216, 216, 238, 260, 281, 281, 283, 285, 303, 310, 311, 314], "ζ = 1/2*": [19, 22, 39, 40, 41, 42, 44, 46, 47, 48, 54, 56, 60, 63, 63, 65, 73, 74, 74, 77, 78, 78, 79, 83, 85, 87, 98, 99, 104, 107, 107, 110, 115, 115, 118, 120, 125, 126, 129, 130, 135, 137, 146, 151, 200, 202, 213, 214, 216, 217, 235, 255, 280, 282, 282, 285, 305, 308, 309, 320], "ζ = 1": [28, 31, 35, 38, 38, 39, 44, 44, 48, 48, 55, 57, 57, 64, 64, 69, 71, 72, 75, 79, 79, 81, 81, 84, 86, 88, 99, 106, 106, 106, 107, 111, 114, 117, 117, 118, 119, 126, 126, 128, 130, 138, 146, 148, 200, 202, 213, 213, 216, 217, 235, 255, 279, 282, 284, 285, 307, 308, 308, 325]}, "(0, 0, ζ)": {"ζ = 0": [0, 0, 0, 35, 42, 45, 45, 49, 51, 52, 55, 60, 62, 64, 65, 68, 72, 72, 75, 77, 77, 77, 78, 79, 87, 90, 94, 96, 105, 105, 107, 112, 117, 117, 117, 123, 124, 128, 129, 130, 134, 136, 146, 153, 201, 201, 213, 214, 216, 216, 249, 253, 281, 281, 283, 286, 303, 310, 311, 314], "ζ = 1/4*": [20, 21, 34, 38, 43, 45, 47, 51, 53, 53, 54, 58, 59, 59, 65, 68, 70, 71, 72, 75, 77, 78, 81, 86, 87, 92, 98, 99, 100, 101, 104, 112, 115, 118, 119, 122, 122, 124, 131, 131, 135, 145, 146, 155, 202, 202, 213, 214, 216, 216, 248, 251, 282, 283, 285, 287, 305, 310, 311, 312], "ζ = 1/2": [30, 30, 37, 37, 47, 47, 49, 49, 49, 49, 58, 58, 62, 62, 66, 66, 74, 74, 75, 75, 77, 77, 86, 86, 90, 90, 94, 94, 103, 103, 105, 105, 118, 118, 119, 119, 124, 124, 128, 128, 141, 141, 155, 155, 202, 202, 214, 214, 216, 216, 248, 248, 284, 284, 287, 287, 308, 308, 311, 311]}}, "density_of_states": {"bin_width_cm-1": 20, "percent_of_modes": [0, 5, 16, 16, 9, 13, 10, 5, 0, 0, 10, 0, 3, 0, 7, 6, 0]}, "mean_frequency_cm-1": 131, "mean_frequency_by_element_cm-1": {"Ba": 69, "Ge": 201, "Se": 129}, "debye_temperature_of_the_mean_frequency_K": 252, "widest_gap_cm-1": 44, "branch_groups": [{"branches": 44, "range_cm-1": [0, 156], "kinetic_energy_percent": {"Se": 62, "Ba": 27, "Ge": 11}}, {"branches": 2, "range_cm-1": [200, 203], "kinetic_energy_percent": {"Se": 93}}, {"branches": 4, "range_cm-1": [213, 217], "kinetic_energy_percent": {"Se": 74, "Ge": 25}}, {"branches": 2, "range_cm-1": [234, 260], "kinetic_energy_percent": {"Ge": 51, "Se": 49}}, {"branches": 4, "range_cm-1": [279, 288], "kinetic_energy_percent": {"Ge": 60, "Se": 40}}, {"branches": 4, "range_cm-1": [303, 326], "kinetic_energy_percent": {"Ge": 64, "Se": 36}}], "zero_point_energy_meV_per_atom": 24.4, "vibrational_free_energy_meV_per_atom": {"50 K": 23, "100 K": 16, "200 K": -11, "298 K": -49, "600 K": -210, "1000 K": -483}, "vibrational_entropy_J_per_K_mol_atoms": {"50 K": 7.8, "100 K": 18.3, "200 K": 32.7, "298 K": 42.0, "600 K": 59.0, "1000 K": 71.7}, "isochoric_heat_capacity_J_per_K_mol_atoms": {"50 K": 11.7, "100 K": 18.4, "200 K": 22.7, "298 K": 23.8, "600 K": 24.7, "1000 K": 24.8}, "isochoric_specific_heat_at_298_K_J_per_g_K": 0.267, "mean_on_site_force_constant_N_per_m": {"Ba": 45, "Ge": 214, "Se": 103}, "rms_displacement_along_one_axis_at_298_K_Å": {"Ba": 0.133, "Ge": 0.11, "Se": 0.125}, "rms_displacement_along_one_axis_at_0_K_Å": {"Ba": 0.045, "Ge": 0.043, "Se": 0.048}, "rms_displacement_by_axis_at_298_K_Å": {"Ba": {"a": 0.154, "b": 0.116, "c": 0.126}, "Ge": {"a": 0.089, "b": 0.118, "c": 0.119}, "Se": {"a": 0.118, "b": 0.128, "c": 0.129}}}, "structure": {"cell": {"a": 14.535, "b": 12.533, "c": 6.343}, "sites": [["Ba", "8e", 0.25, 0.118, 0.25], ["Ge", "8f", 0, 0.0879, 0.6705], ["Se", "8f", 0, 0.1037, 0.2918], ["Se", "16g", 0.1475, 0.1366, 0.7753]], "relaxed_in": "r²SCAN+rVV10", "starting_structure": "a calculated one from the Alexandria database"}, "ground_state": {"method": "r²SCAN+rVV10", "program": "dft", "energy_above_hull_meV_per_atom": 45, "magnetic_order": "none"}, "notes_on_the_results": {"notes": ["The zone's boundary is listed only where a wave doubles the cell. The softest mode there has 51% of its kinetic energy on Se, 36% on Ba and 13% on Ge, and moves the atoms mostly along a.", "The remaining notes are on the crystal's structure and ground state.", "The crystal lies 45 meV per atom above another structure of this formula, one built by analogy with a form of BaGeS₃, in space group P2_1/c."]}, "run_times": {"this_property": ["r²SCAN+rVV10 single point, 76 runs: from 14 s (20 atoms, 64 k-points) to 2.4 min (40 atoms, 32 k-points) on 16 vCPUs, summing to 62 min.", "r²SCAN DFPT permittivity and Born charges with their ground state (20 atoms, 48 k-points, further k-points of its own for the field's response): 3.5 min on 16 vCPUs (AMD EPYC).", "phonopy, phonon spectrum and thermal properties from given force constants (20 atoms): 5 s on 4 vCPUs (Intel Xeon).", "phonopy, phonon density of states from given force constants (20 atoms): 2 s on 4 vCPUs (Intel Xeon).", "phonopy, phonon dispersion from given force constants (20 atoms): 2 s on 4 vCPUs (Intel Xeon).", "Together these used 18 vCPU-hours."]}}